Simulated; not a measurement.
{"title": "A matched pair for the selective deposition of HfO₂: HfCl₄, with aniline as the inhibitor, on Cu(111) and on HfO₂", "precursor": "HfCl₄ [hafnium tetrachloride]", "inhibitor": "aniline", "co-reactant": "H₂O [water]", "series": ["Selective deposition: each precursor, after aniline, on two surfaces. The first is bare Cu(111), and the second is amorphous HfO₂ with 6.7 OH per nm²", "Selective deposition: HfCl₄ [hafnium tetrachloride], after each inhibitor, on two surfaces. The first is bare Cu(111), and the second is amorphous HfO₂ with 6.7 OH per nm²", "Selective deposition: HfCl₄ [hafnium tetrachloride], after aniline, on two surfaces. The first is bare Cu(111), and the second is each member in turn"], "method": "Plane-wave PAW DFT, on periodic slabs. Learned potentials quenched any glass and proposed the poses and paths, and r²SCAN+rVV10 refined the lowest, so it gives the structures, bond lengths and charges. The other functionals' energies are single points on those structures, with hybrids only where the slab has a gap. A lower pose or path may exist, and only a few sorts of first reaction were searched. On a layer those were up to three sorts at what is left of the surface, and one attack on the inhibitor.", "known_errors": "Such calculations failed our test of whether they predict a measured selectivity. A kinetic rule, which we fixed beforehand, turned their energies into a call of growth on one surface, on the other, or with no selectivity. It was right for 22 of 50 published cases (44%), where always saying “no selectivity” is right for 25. Of the 25 selective cases it got 6 and had 3 backwards, and it called 9 of the other 25 selective. Where all the functionals agreed it was right for 19 of 38. On 24 further cases it got 11, as does that same guess. This tests the slabs, the energies and that rule together, and says nothing of any one energy's accuracy. The simpler comparisons of rates that are given here weren't tested themselves, and neither they nor the methods' agreement should be read as a forecast of whether or where a film grows. Each surface is one small, ideal patch, which is taken to stay as it is. A rate is that of the most reactive site that was found, however scarce, so a face with few such sites can seem as reactive as one with many. Steps, grain boundaries, dirt, later reactions, the precursor's decomposition in the gas and the growth of nuclei are left out, so a ratio of first steps' rates isn't a film's selectivity. This method's transition states missed our check against measurements: r²SCAN+rVV10 put 18 of 19, mostly of small molecules on silicon and metals, lower against the gas than experiments do, and was off by 0.38 eV on average (76% of their mean size, or 3.7 decades in a rate at 250 °C), and rev-vdW-DF2 by 0.30 eV (59%). A second check judged r²SCAN+rVV10's mean errors by pass marks that we fixed beforehand. Its measurements are mostly of small molecules, and its desorptions mostly of weakly bound ones, near 200 K. The 55 free-energy barriers to desorption from metals were 22% off, mostly too high, which passes, but is no better than guessing one value for all (rev-vdW-DF2 was 30% off, mostly too low, and misses). Without Au and Ag r²SCAN+rVV10's error is 32%, which would miss. The 31 on bare oxides and graphite were 18% off, which passes (rev-vdW-DF2 was 29% off, and misses). The 20 prefactors of desorption were 1.5 decades off, mostly too high, which only just passes, but is no better than guessing one value for all. The 16 free-energy barriers to a first reaction on metals were 26% off, mostly too low, which misses (rev-vdW-DF2 was 26% off, mostly too low, and misses). The 14 free-energy barriers to a layer's decomposition on metals were 51% off, mostly too high, which misses, and is no better than guessing one value for all (rev-vdW-DF2 was 50% off, and misses). The worst was four times too high, in a perfect layer that left its fragments no free site, and 3 more layers gave no value. The 10 chances that a precursor reacts at a collision were 4.2 decades off, too high in 8, which misses, and is no better than guessing one value for all (rev-vdW-DF2 was 4.0 decades off, too high in 8, and misses). About half of those references are our estimates from the dose that saturates a face, whereas the calculation is for its best site. The 12 chances that H₂ or CH₄ reacts at a collision with a metal were 1.6 decades off, too high in 12, which passes (rev-vdW-DF2 was 1.0 decades off, too high in 10, and passes). The 43 full layers' densities were 27% off, which misses. On metals the outcome was right for 42 of 43 molecules that react on heating, and 18 of 27 that leave whole, which misses. Another 5 of its slowest cases hadn't ended. No rate was checked for a precursor of Mo, Ru or Hf, on a native oxide, or for any precursor on a layer.", "definitions": "Energies are electronic ones, in eV, with no zero-point term. A binding energy, a top and a reaction energy count from the surface and the molecule apart, and are negative where they lie lower. A reaction's top is its highest saddle, or what stands in for one, and its products may lie higher still. Its barrier is that top above the whole molecule's bound state, as it's given. No barrier was searched between that state and the gas or a path's start, so the desorption barrier is taken as the binding's size. A reaction's values are those of the site where its path was followed, and its product may lie lower at another. A table of the fastest reaction's rates takes each method's own fastest at each temperature. But on a layer each reaction's way in from the gas was followed too, and gives the top where it's the harder step. A layer's loss counts from the intact layer, with any co-reactant apart. It's that of one of the better-held molecules, so a weaker one may go sooner, and the last ones later. A method that has no value for it is given r²SCAN+rVV10's in the fates. Those and the uptakes are a freshly dosed layer's, before any co-reactant. A star marks what is bound to the surface, and ·H a molecule or ligand that has taken up a hydrogen.", "rates": {"about": "Rates are by transition-state theory, from each named method's energies on r²SCAN+rVV10's structures, with a value for each temperature. The spread is the range of the methods' logarithms. rev-vdW-DF2 and optB88-vdW are close kin, so their agreement shows little. Gases are ideal, with their translation, rigid rotation, symmetry number and spin. Calculated vibrations are r²SCAN+rVV10's harmonic ones, of the whole molecule and of the surface's light atoms that it engages. A small imaginary one counts as real, and any under 50 cm⁻¹ is raised to that. Vibrations from the clean face are r²SCAN+rVV10's harmonic ones for the same sort of state without the inhibitor, so they leave out any entropy that crowding takes. Estimated vibrations come from a rule of ours, which turns a gas's rigid motions into soft vibrations and is fitted to calculated ones, so their prefactors are only typical ones. On 919 calculated states, most of them outside that fit, it misses the free energy's thermal part by 12% on average (about 13-fold in a rate at 280 °C), and by far more with bulky ligands, so it's shifted to match a like calculated state where there is one. Every site is taken to cover 0.2 nm², to match the calculated one, to ignore its neighbours and to trap each molecule that strikes it while it's empty. Desorption follows from that by detailed balance. “At once” marks a constant over kT/h, about 10¹³ s⁻¹, where this theory fails and no spread is given. A reaction's rate is how fast an unreacted site is converted for good, if that were its only reaction. A product can fall back until its by-product leaves, or until a further step uses it up, which is assumed to take a second. Only the time that a site spends unreacted is counted, so a rate can exceed that step's. A layer's group that leaves as a molecule counts as lost only once it's in the gas. An H atom that splits off an arriving molecule on a metal is assumed not to return. The rate includes the wait for a molecule, so it can't exceed the collisions, and methods that all reach that limit may still differ on the barrier. Tunnelling, other conformers and a weakly bound molecule's free gliding are left out, so the spread isn't the whole error. These are single steps on an ideal face, and not rates of growth.", "celsius": [150, 250, 350], "pressures_Pa": {"precursor": 10, "inhibitor": 100, "co-reactant": 100}}, "surfaces": {"Cu(111)": {"is": "bare Cu(111)", "work_function_eV": {"r²SCAN+rVV10": 4.93}}, "HfO₂": {"is": "amorphous HfO₂ with 6.7 OH per nm²", "note": "This is one patch of 1.2 nm² of one glass, whose sites differ from each other and from other patches'.", "slab's_band_edges_from_the_vacuum_eV": {"r²SCAN+rVV10": {"highest_filled": -5.69, "lowest_empty": -1.4}, "HSE06-D3(BJ)": {"highest_filled": -6.39, "lowest_empty": -1.07}}}}, "precursor_on_the_clean_surfaces": {"Cu(111)": {"cell": "0.88 nm², 64 atoms before the gas, 4×4 k-points and 510 eV", "whole_molecule": {"held_by": "4 bonds between its Hf and the face's Cu and 3 bonds between its Cl and the face's Cu", "shortest_distances_Å": {"its Hf to the face's Cu": 2.51, "its Cl to the face's Cu": 2.43}, "its_most_stretched_bond": "Hf–Cl, by 8%", "bader_charge_of_the_bound_molecule_e": -0.3, "binding_energy_eV": {"r²SCAN+rVV10": -1.24, "rev-vdW-DF2": -0.72, "optB88-vdW": -0.78, "spread": "0.52 eV (42%)"}, "vibrations": "calculated", "desorption": {"log10_prefactor_per_second_at_250_C": 16.5, "log10_rate_constant_per_second": {"r²SCAN+rVV10": [3.0, 5.6, 7.4], "rev-vdW-DF2": [9.2, 10.6, 11.6], "optB88-vdW": [8.5, 10.1, 11.1], "spread": [6.2, 5.0, 4.2]}}}, "fastest_reaction_by_r²SCAN+rVV10_at_250_C": {"equation": "HfCl₄ → HfCl₃* + Cl*", "doubts": ["Some of these results are doubtful; see the notes after them."], "sort": "scission of its Hf–Cl bond", "lengths_at_its_top_Å": {"Hf–Cl, parting": 2.95}, "bader_charge_of_the_gas's_atoms_at_its_end_e": -0.21, "reaction_energy_eV": {"r²SCAN+rVV10": -1.19, "rev-vdW-DF2": -0.71, "optB88-vdW": -0.77, "spread": "0.48 eV (40%)"}, "vibrations": "calculated", "log10_prefactor_per_second_at_250_C": 12.8, "notes_on_the_results": {"doubts": ["By r²SCAN+rVV10 at 250 °C its product mostly falls back, so its rate rests on the assumed further step, and would be higher if that is quicker, as when its parts move apart on the metal or one of them desorbs."]}}}, "HfO₂": {"cell": "1.19 nm², 105 atoms before the gas, 1×1 k-points and 540 eV", "whole_molecule": {"held_by": "2 bonds between its Hf and the face's O, 1 bond between its Cl and the face's Hf and 2 hydrogen bonds between its Cl and the face's H", "shortest_distances_Å": {"its Hf to the face's O": 2.13, "its Cl to the face's Hf": 2.75, "its Cl to the face's H": 2.24}, "its_most_stretched_bond": "Hf–Cl, by 9%", "bader_charge_of_the_bound_molecule_e": -0.12, "binding_energy_eV": {"r²SCAN+rVV10": -2.85, "rev-vdW-DF2": -2.36, "optB88-vdW": -2.59, "HSE06-D3(BJ)": -3.03, "ωB97M-V": -3.01, "spread": "0.67 eV (24%)"}, "vibrations": "calculated", "desorption": {"log10_prefactor_per_second_at_250_C": 17.6, "log10_rate_constant_per_second": {"r²SCAN+rVV10": [-15.0, -8.7, -4.5], "rev-vdW-DF2": [-9.2, -4.1, -0.6], "optB88-vdW": [-11.9, -6.3, -2.5], "HSE06-D3(BJ)": [-17.2, -10.5, -6.0], "ωB97M-V": [-16.9, -10.3, -5.9], "spread": [8.0, 6.4, 5.4]}}}, "fastest_reaction_by_r²SCAN+rVV10_at_250_C": {"equation": "O–H* + HfCl₄ → O–HfCl₃* + HCl", "sort": "exchange of its Cl with the face's O–H", "lengths_at_its_top_Å": {"O–H, parting": 1.39, "H–Cl, forming": 1.43, "Hf–O, forming": 1.88}, "reaction_energy_with_the_by_product_in_the_gas_eV": {"r²SCAN+rVV10": -1.53, "rev-vdW-DF2": -1.23, "optB88-vdW": -1.38, "HSE06-D3(BJ)": -1.68, "ωB97M-V": -1.65, "spread": "0.45 eV (29%)"}, "desorption_barrier_of_the_by_product_eV": {"r²SCAN+rVV10": 0.39, "rev-vdW-DF2": 0.37, "optB88-vdW": 0.41, "HSE06-D3(BJ)": 0.42, "ωB97M-V": 0.34, "spread": "0.08 eV (21%)"}, "vibrations": "calculated", "log10_prefactor_per_second_at_250_C": 12.5}, "other_reactions": [{"equation": "HfCl₄ → HfCl₃* + Cl*", "r²SCAN+rVV10": {"reaction_energy_eV": -2.65}, "notes_on_the_results": {"doubts": ["At 250 °C its product mostly falls back."]}}]}}, "inhibitor_on_the_clean_surfaces": {"Cu(111)": {"cell": "0.88 nm², 64 atoms before the gas, 4×4 k-points and 510 eV", "whole_molecule": {"held_by": "1 bond between its N and the face's Cu", "shortest_distances_Å": {"its N to the face's Cu": 2.21}, "bader_charge_of_the_bound_molecule_e": 0.06, "binding_energy_eV": {"r²SCAN+rVV10": -1.18, "rev-vdW-DF2": -0.86, "optB88-vdW": -0.96, "spread": "0.32 eV (27%)"}, "vibrations": "calculated", "desorption": {"log10_prefactor_per_second_at_250_C": 17.2, "log10_rate_constant_per_second": {"r²SCAN+rVV10": [4.3, 6.8, 8.4], "rev-vdW-DF2": [8.1, 9.8, 11.0], "optB88-vdW": [6.9, 8.9, 10.2], "spread": [3.8, 3.0, 2.6]}}}, "fastest_reaction_by_r²SCAN+rVV10_at_250_C": {"equation": "aniline → NHPh* + H*, by N–H scission", "doubts": ["Some of these results are doubtful; see the notes after them."], "sort": "scission of its N–H bond", "lengths_at_its_top_Å": {"N–H, parting": 1.62}, "bader_charge_of_the_gas's_atoms_at_its_end_e": -0.78, "reaction_energy_eV": {"r²SCAN+rVV10": -0.78, "rev-vdW-DF2": -0.26, "optB88-vdW": -0.29, "spread": "0.52 eV (67%)"}, "vibrations": "calculated", "log10_prefactor_per_second_at_250_C": 12.5, "notes_on_the_results": {"doubts": ["By r²SCAN+rVV10 at 250 °C its H could return within a second, so its rate holds only if that H is carried off.", "Its reaction energy is that of a lower form of the product, to which no way was calculated."]}}, "other_reactions": [{"equation": "aniline → C₆H₆N* + H*, by C–H scission", "r²SCAN+rVV10": {"reaction_energy_eV": -0.48}}]}, "HfO₂": {"cell": "1.19 nm², 105 atoms before the gas, 1×1 k-points and 540 eV", "whole_molecule": {"held_by": "1 bond between its N and the face's Hf and 1 hydrogen bond between its H and the face's O", "shortest_distances_Å": {"its N to the face's Hf": 2.45, "its H to the face's O": 1.93}, "bader_charge_of_the_bound_molecule_e": 0.05, "binding_energy_eV": {"r²SCAN+rVV10": -1.4, "rev-vdW-DF2": -1.18, "optB88-vdW": -1.42, "HSE06-D3(BJ)": -1.54}, "vibrations": "calculated", "desorption": {"log10_prefactor_per_second_at_250_C": 18.3, "log10_rate_constant_per_second": {"r²SCAN+rVV10": [3.1, 6.0, 8.0], "rev-vdW-DF2": [5.7, 8.1, 9.7], "optB88-vdW": [2.8, 5.8, 7.8], "HSE06-D3(BJ)": [1.4, 4.7, 6.9], "ωB97M-V": [1.9, 7.2]}}}, "fastest_reaction_by_r²SCAN+rVV10_at_250_C": {"equation": "OH* + aniline → NHPh* + H₂O", "sort": "condensation of its N–H with the face's O–H group", "lengths_at_its_top_Å": {"N–H, parting": 1.44, "H–O, forming": 1.11, "Hf–N, forming": 2.28}, "reaction_energy_with_the_by_product_in_the_gas_eV": {"r²SCAN+rVV10": 0.28, "rev-vdW-DF2": 0.39, "optB88-vdW": 0.29, "HSE06-D3(BJ)": 0.1, "ωB97M-V": 0.25, "spread": "0.29 eV (104%)"}, "desorption_barrier_of_the_by_product_eV": {"r²SCAN+rVV10": 0.63, "rev-vdW-DF2": 0.58, "optB88-vdW": 0.65, "HSE06-D3(BJ)": 0.58, "ωB97M-V": 0.6, "spread": "0.07 eV (11%)"}, "vibrations": "calculated", "log10_prefactor_per_second_at_250_C": 13.2}, "other_reactions": [{"equation": "aniline → aniline*, which only swaps a proton with the face", "doubts": ["Some of these results are doubtful; see the notes after them."], "r²SCAN+rVV10": {"reaction_energy_eV": -1.37}, "notes_on_the_results": {"doubts": ["At 250 °C its product mostly falls back.", "Its saddle is very loose, or another motion's.", "Bonds other than its own changed too, and the energies include that.", "Its product is the whole molecule again, so its energy is no scission's, and its rate is only that of the swap."]}}]}}, "inhibitor_layers": {"Cu(111)": {"form": "a layer of C₆H₆N from aniline, held by N–Cu bonds (aniline → C₆H₆N* + ½ H₂)", "height_Å": 6.4, "bonds_to_the_face": {"N–Cu": {"for_each_molecule": 2.0, "mean_Å": 2.04}}, "share_of_the_face_hidden_from_above": 1.0, "widest_opening_from_above_Å": 0.1, "widest_opening_with_one_missing_Å": 1.8, "energy_of_adding_the_first_eV": {"r²SCAN+rVV10": -0.46, "rev-vdW-DF2": -0.1, "optB88-vdW": -0.18, "spread": "0.36 eV (78%)"}, "loss_by_H₂O": {"equation": "C₆H₆N* + H₂O → aniline + OH*", "doubts": ["Some of these results are doubtful; see the notes after them."], "reaction_energy_with_the_by_product_in_the_gas_eV": {"r²SCAN+rVV10": 0.24, "rev-vdW-DF2": 0.18, "optB88-vdW": 0.34, "spread": "0.16 eV (67%)"}, "the_same_with_the_product_settled_to_a_lower_form_which_the_rates_do_not_use_eV": {"r²SCAN+rVV10": 0.1, "rev-vdW-DF2": 0.03, "optB88-vdW": 0.17, "spread": "0.14 eV (140%)"}, "vibrations": "calculated", "log10_rate_per_molecule_per_second": {"r²SCAN+rVV10": [0.7, 0.9, 1.0], "rev-vdW-DF2": [-0.9, -0.4, 0.0], "optB88-vdW": [-0.5, 0.0, 0.3], "spread": [1.6, 1.0]}, "notes_on_the_results": {"doubts": ["The layer is crowded, in that its weakest molecule gains 0.6 eV less than a lone one in r²SCAN+rVV10. Any one molecule's loss can relieve that, so a fast loss may only thin the layer."]}}, "notes_on_the_results": {"doubts": ["At 200 °C, with the inhibitor at 100 Pa and what it gives off at 0.1 Pa, this layer's free energy is about 1.2 eV a cell above that of the clean face, by r²SCAN+rVV10 and a lone molecule's thermal terms. So it would fill only with more of the inhibitor, or less of that gas."]}}, "HfO₂": {"form": "a layer of C₆H₆N from aniline, held by N–Hf bonds, in place of some of the face's OH (aniline + OH* → C₆H₆N* + H₂O)", "molecules_in_the_cell": 5, "molecules_per_nm2": 4.2, "height_Å": 4.2, "bonds_to_the_face": {"N–Hf": {"for_each_molecule": 1.6, "mean_Å": 2.26}}, "share_of_the_face_hidden_from_above": 0.95, "widest_opening_from_above_Å": 1.2, "widest_opening_with_one_missing_Å": 2.3, "face's_protons_left_in_the_cell": {"O–H": 3}, "energy_of_adding_the_first_eV": {"r²SCAN+rVV10": 0.23, "rev-vdW-DF2": 0.34, "optB88-vdW": 0.24, "HSE06-D3(BJ)": 0.04, "ωB97M-V": 0.19, "spread": "0.30 eV (130%)"}, "loss_by_heat": {"equation": "C₆H₆N* + H* → aniline", "doubts": ["Some of these results are doubtful; see the notes after them."], "reaction_energy_with_the_by_product_in_the_gas_eV": {"r²SCAN+rVV10": 1.11, "rev-vdW-DF2": 0.84, "optB88-vdW": 1.06, "HSE06-D3(BJ)": 1.26, "ωB97M-V": 1.13, "spread": "0.42 eV (38%)"}, "vibrations": "calculated and estimated", "log10_rate_per_molecule_per_second": {"r²SCAN+rVV10": [4.8, 6.9], "rev-vdW-DF2": [4.3, 6.7, 8.0], "optB88-vdW": [0.9, 4.2, 6.4], "HSE06-D3(BJ)": [0.2, 3.6, 5.9], "ωB97M-V": [0.3, 3.7, 6.0]}, "notes_on_the_results": {"doubts": ["A stretch of its way has no located saddle, and a higher one may lie there.", "Its top has no imaginary vibration among the atoms that were moved, so it's very flat, or needs more of the face to move.", "The layer is crowded, in that its weakest molecule gains 0.5 eV less than a lone one in r²SCAN+rVV10. Any one molecule's loss can relieve that, so a fast loss may only thin the layer."]}}, "loss_by_H₂O": {"equation": "C₆H₆N* + H₂O → aniline + OH*", "doubts": ["Some of these results are doubtful; see the notes after them."], "reaction_energy_with_the_by_product_in_the_gas_eV": {"r²SCAN+rVV10": -0.2, "rev-vdW-DF2": -0.23, "optB88-vdW": -0.03, "HSE06-D3(BJ)": 0.04, "ωB97M-V": -0.04, "spread": "0.27 eV (135%)"}, "vibrations": "calculated", "log10_rate_per_molecule_per_second": {"r²SCAN+rVV10": [4.2, 4.4, 4.0], "rev-vdW-DF2": [3.8, 3.4, 3.1], "optB88-vdW": [4.4, 4.0, 3.7], "HSE06-D3(BJ)": [3.1, 2.9, 2.7], "ωB97M-V": [3.3, 3.4, 3.1]}, "notes_on_the_results": {"doubts": ["A stretch of its way has no located saddle, and a higher one may lie there.", "One of its bonds parts where no saddle was located, so its saddle is that of another stage.", "The layer is crowded, in that its weakest molecule gains 0.5 eV less than a lone one in r²SCAN+rVV10. Any one molecule's loss can relieve that, so a fast loss may only thin the layer."]}}, "notes_on_the_results": {"doubts": ["At 200 °C, with the inhibitor at 100 Pa and what it gives off at 0.1 Pa, this layer's free energy is about 1.2 eV a cell above that of the clean face, by r²SCAN+rVV10 and a lone molecule's thermal terms. So it would fill only with more of the inhibitor, or less of that gas."]}}}, "precursor_on_a_full_layer": {"HfO₂": {"note": "These take the layer as given, though r²SCAN+rVV10 doesn't show it to stay at 150 or 250 or 350 °C.", "cell": "1.19 nm², with 160 atoms in the slab and its layer, 1×1 k-points and a cutoff of 540 eV", "whole_molecule": {"held_by": "bonding of its Hf to an inhibitor's C", "shortest_distances_Å": {"its Hf to an inhibitor's C": 2.75}, "height_of_its_Hf_above_the_undisturbed_layer's_highest_heavy_atom_Å": 0.4, "bader_charge_of_the_bound_molecule_e": -0.09, "binding_energy_eV": {"r²SCAN+rVV10": -0.61, "rev-vdW-DF2": -0.44, "optB88-vdW": -0.64, "HSE06-D3(BJ)": -0.68, "ωB97M-V": -0.69, "spread": "0.25 eV (41%)"}, "vibrations": "estimated", "desorption": {"log10_prefactor_per_second_at_250_C": 19.0, "log10_rate_constant_per_second": {"r²SCAN+rVV10": [11.4, 12.9, "at once"], "rev-vdW-DF2": ["at once", "at once", "at once"], "optB88-vdW": [11.1, 12.6, "at once"], "HSE06-D3(BJ)": [10.6, 12.2, "at once"], "ωB97M-V": [10.5, 12.1, "at once"]}}}, "fastest_reaction_by_r²SCAN+rVV10_at_250_C": {"equation": "O–H* + HfCl₄ → O–HfCl₃* + HCl", "doubts": ["Some of these results are doubtful; see the notes after them."], "sort": "exchange of its Cl with the face's O–H", "lengths_at_its_top_Å": {"O–H, parting": 1.19, "H–Cl, forming": 1.55, "Hf–O, forming": 2.16}, "reaction_energy_with_the_by_product_in_the_gas_eV": {"r²SCAN+rVV10": -0.42, "rev-vdW-DF2": -0.13, "optB88-vdW": -0.37, "HSE06-D3(BJ)": -0.52, "ωB97M-V": -0.79, "spread": "0.66 eV (157%)"}, "desorption_barrier_of_the_by_product_eV": {"r²SCAN+rVV10": 0.27, "rev-vdW-DF2": 0.26, "optB88-vdW": 0.31, "HSE06-D3(BJ)": 0.29, "ωB97M-V": 0.27, "spread": "0.05 eV (19%)"}, "vibrations": "calculated and from the clean face and estimated", "log10_prefactor_per_second_at_250_C": 13.1, "notes_on_the_results": {"doubts": ["Other bonds changed too, or an inhibitor was pushed up, and the energies include that."]}}, "other_reactions": [{"equation": "HfCl₄ → HfCl₃* + Cl*", "doubts": ["Some of these results are doubtful; see the notes after them."], "r²SCAN+rVV10": {"reaction_energy_eV": 0.81}, "notes_on_the_results": {"doubts": ["At 250 °C its product mostly falls back.", "Its saddle wasn't followed down to the reactants and the products.", "Other bonds changed too, or an inhibitor was pushed up, and the energies include that."]}}]}}, "precursor_on_a_layer_with_one_molecule_missing": {"Cu(111)": {"note": "These take the layer as given, though r²SCAN+rVV10 doesn't show it to stay at 350 °C.", "cell": "1.48 nm², with 199 atoms in the slab and its layer, 2×2 k-points and a cutoff of 510 eV", "not_searched": ["The products of scission of its Hf–Cl bond didn't keep their bonds as DFT relaxed them."], "whole_molecule": {"held_by": "no bond or hydrogen bond, going by distances", "shortest_distances_Å": {"its Hf to an inhibitor's H": 3.23}, "height_of_its_Hf_above_the_undisturbed_layer's_highest_heavy_atom_Å": 3.1, "bader_charge_of_the_bound_molecule_e": -0.01, "binding_energy_eV": {"r²SCAN+rVV10": -0.38, "rev-vdW-DF2": -0.32, "optB88-vdW": -0.5, "spread": "0.18 eV (47%)"}, "vibrations": "estimated", "desorption": {"log10_rate_constant_per_second": {"r²SCAN+rVV10": ["at once", "at once", "at once"], "rev-vdW-DF2": ["at once", "at once", "at once"], "optB88-vdW": [11.8, 12.8, "at once"]}}}}, "HfO₂": {"note": "These take the layer as given, though r²SCAN+rVV10 doesn't show it to stay at 150 or 250 or 350 °C.", "cell": "1.19 nm², with 149 atoms in the slab and its layer, 1×1 k-points and a cutoff of 540 eV", "doubts": ["Some of these results are doubtful; see the notes after them."], "not_searched": ["The products of scission of its Hf–Cl bond didn't keep their bonds as DFT relaxed them."], "whole_molecule": {"held_by": "bonding of its Hf to an inhibitor's N, bonding of its Hf to an inhibitor's C and hydrogen bonding of its Cl to the face's H", "shortest_distances_Å": {"its Hf to an inhibitor's C": 2.63, "its Hf to an inhibitor's N": 2.28}, "bader_charge_of_the_bound_molecule_e": -0.17, "binding_energy_eV": {"r²SCAN+rVV10": -0.8, "rev-vdW-DF2": -0.57, "optB88-vdW": -0.84, "HSE06-D3(BJ)": -0.97, "ωB97M-V": -1.04, "spread": "0.47 eV (59%)"}, "vibrations": "estimated", "desorption": {"log10_prefactor_per_second_at_250_C": 18.2, "log10_rate_constant_per_second": {"r²SCAN+rVV10": [8.9, 10.7, 11.9], "rev-vdW-DF2": [11.6, 12.8, "at once"], "optB88-vdW": [8.4, 10.3, 11.5], "HSE06-D3(BJ)": [6.8, 9.0, 10.4], "ωB97M-V": [6.0, 8.4, 9.9], "spread": [5.6, 4.4, null]}}}, "notes_on_the_results": {"doubts": ["The whole precursor also has a lower state between the inhibitors. The rates don't wait in it, and so may be too high where it's cool."]}}}, "run_times": {"about": "Measured hours of all the calculations that this pair draws on, most of which other records share. A card is a GPU.", "programs": ["dft", "dft", "PET-MAD-S 1.6.0", "dft-python", "simple-dftd3 1.7"], "r²SCAN+rVV10": {"core_hours": 1057.26}, "rev-vdW-DF2": {"core_hours": 176.58}, "optB88-vdW": {"core_hours": 174.94}, "HSE06-D3(BJ)": {"core_hours": 37.03, "card_hours": 0.29}, "ωB97M-V": {"core_hours": 108.83, "card_hours": 0.65}, "searches, and other runs": {"core_hours": 967.28, "card_hours": 0.31}}}